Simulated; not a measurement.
{"title": "Selective deposition: a molecule's loss from a full layer of SiMe₂(nOct)(NMe₂) [(dimethylamino)dimethyl(octyl)silane] on amorphous HfO₂ with 6.7 OH per nm², by H₂O [water]", "notation": "A star marks what is bound to the surface. Where an atom or a bond is called the face's, it may be the layer's.", "scope": "Only a few sorts of loss were searched, and “the by-product” is whatever leaves the layer. No other isomer of what leaves was searched.", "series": [{"series": "Selective deposition: a molecule's loss from a layer of SiMe₂(nOct)(NMe₂) [(dimethylamino)dimethyl(octyl)silane] on each surface, by H₂O [water]", "what_changes": "the surface"}, {"series": "Selective deposition: a molecule's loss from a layer of each inhibitor on amorphous HfO₂ with 6.7 OH per nm², by H₂O [water]", "what_changes": "the inhibitor"}, {"series": "Selective deposition: a molecule's loss from a layer of SiMe₂(nOct)(NMe₂) [(dimethylamino)dimethyl(octyl)silane] on amorphous HfO₂ with 6.7 OH per nm², by each co-reactant", "what_changes": "the co-reactant"}], "method": {"slab": "The slab was cut from a glass that the learned potential PET-MAD-S 1.6 quenched from the melt, and that r²SCAN+rVV10 relaxed to zero stress. Its lower part is held, and carries three split water molecules. That potential placed the water, and annealed the slab, and r²SCAN+rVV10 then chose among several forms. It carries a layer of SiC₁₀H₂₃ from SiMe₂(nOct)(NMe₂), held by Si–O bonds, in place of some of the face's H (SiMe₂(nOct)(NMe₂) + H* → SiC₁₀H₂₃* + C₂H₇N), with 3 in the cell, or 2.5 per nm². Learned potentials proposed that packing, and it's full by our own criterion. For each sort of loss up to three molecules were tried, from the half that the potential finds better held (or the nearest pairs, for a disulfide), and the easiest is given. A weaker one may go sooner, and the last ones later. For this record DFT relaxed all but the 49 held atoms of the slab's 204 (Hf₂₈Si₃C₃₀H₈₀O₆₃), in a periodic cell of 11.05 by 10.82 Å at 92° (1.19 nm²) that is 40 Å high.", "dft": "Plane-wave PAW DFT, with a cutoff of 540 eV (around which the plane waves fade out), the Γ point alone, Gaussian smearing of 0.01 eV and a dipole correction. Each gas is one molecule in a box, at the same cutoff. Structures were converged on r²SCAN+rVV10's own forces, to 0.03 eV/Å unless a doubt says otherwise, by our optimiser, in which a learned potential only chooses the next point. Each energy is then a single point with a search for lower electronic states, magnetic ones included. The values in HSE06-D3(BJ), optB88-vdW, rev-vdW-DF2 and ωB97M-V are such single points on r²SCAN+rVV10's structures, and not those methods' own minima or saddles.", "search_for_poses": "The bound state is the lowest unreacted one that the searches for reactions met, so only places near the reacting sites were tried.", "search_for_reactions": "The sorts of reaction were chosen by rule, from the molecule's groups and the face's sites. Each was searched with the potential PET-MAD (PET-MAD-S 1.6, learned from r²SCAN without spin), with D3(BJ) added, from many docked starts at a few sites of each kind, by climbing from half-made bonds and by driving them. DFT followed the likeliest paths of the likeliest sorts, going by their tops and by how firmly their products are held. A product is its own path's, and a lower one may lie at another site. A saddle has a negative curvature in DFT, and was followed down on both sides. No barrier was searched for between the gas, the bound state and a path's own start. A lower path, or another reaction altogether, may exist.", "warnings": "The optimiser's points go through the program's interface for dynamics, which can warn of a trajectory's energy whenever the search jumps to an unrelated structure. A real change of electronic state at a given structure shows against its single point, and is then listed as a doubt.", "states": "All of these are r²SCAN+rVV10's, unless a key names another method. An atom's number is its place in the cell, and a bonded neighbour is any atom within about 1.3 times the sum of the covalent radii, which at a saddle can be a mere contact. Energies count from the surface before the step, with any arriving gas far away. An imaginary wavenumber is from DFT's curvature along a direction that the optimiser's model gave, so its size is a lower limit. A slab's gap and edges are those of the whole thin slab at its k-points, surface states and underside included, so they aren't the material's own. Where a molecule has no bound empty level, its LUMO is a state of its box. The dipole is the whole cell's, and is positive where its positive end is on top. Lists of vibrations hold the other atoms still, and so can give a smaller imaginary one. Positions are those of the molecule and the atoms that hold it, with the vacuum along +z."}, "known_errors": ["This method's transition states missed our check against measurements: r²SCAN+rVV10 put 18 of 19, mostly of small molecules on silicon and metals, lower against the gas than experiments do, and was off by 0.38 eV on average (76% of their mean size, or 3.7 decades in a rate at 250 °C), and rev-vdW-DF2 by 0.30 eV (59%). A second check judged r²SCAN+rVV10's mean errors by pass marks that we fixed beforehand. Its measurements are mostly of small molecules, and its desorptions mostly of weakly bound ones, near 200 K. The 55 free-energy barriers to desorption from metals were 22% off, mostly too high, which passes, but is no better than guessing one value for all (rev-vdW-DF2 was 30% off, mostly too low, and misses). Without Au and Ag r²SCAN+rVV10's error is 32%, which would miss. The 31 on bare oxides and graphite were 18% off, which passes (rev-vdW-DF2 was 29% off, and misses). The 20 prefactors of desorption were 1.5 decades off, mostly too high, which only just passes, but is no better than guessing one value for all. The 16 free-energy barriers to a first reaction on metals were 26% off, mostly too low, which misses (rev-vdW-DF2 was 26% off, mostly too low, and misses). The 14 free-energy barriers to a layer's decomposition on metals were 51% off, mostly too high, which misses, and is no better than guessing one value for all (rev-vdW-DF2 was 50% off, and misses). The worst was four times too high, in a perfect layer that left its fragments no free site, and 3 more layers gave no value. The 10 chances that a precursor reacts at a collision were 4.2 decades off, too high in 8, which misses, and is no better than guessing one value for all (rev-vdW-DF2 was 4.0 decades off, too high in 8, and misses). About half of those references are our estimates from the dose that saturates a face, whereas the calculation is for its best site. The 12 chances that H₂ or CH₄ reacts at a collision with a metal were 1.6 decades off, too high in 12, which passes (rev-vdW-DF2 was 1.0 decades off, too high in 10, and passes). The 43 full layers' densities were 27% off, which misses. On metals the outcome was right for 42 of 43 molecules that react on heating, and 18 of 27 that leave whole, which misses. Another 5 of its slowest cases hadn't ended. No rate was checked for a precursor of Mo, Ru or Hf, on a native oxide, or for any precursor on a layer.", "Outside the rates, energies are electronic ones, extrapolated to no smearing, with no zero-point, thermal or entropy terms and no spin–orbit coupling. They hold for this slab and coverage, and the slab's size wasn't varied for this case.", "The layer is one small, perfect patch, and its neighbours' rearranging adds noise to every energy. A molecule beside a gap, a step or an earlier loss may go much sooner. One that has made further bonds to the face or to its neighbours, which this layer leaves out, may go much later.", "These are calculated steps on ideal slabs, and no forecast of whether or where a film grows, even where the methods agree. A rule that we built on such steps called 22 of 50 published cases of selective deposition rightly (44%), where always saying “no selectivity” gets 25."], "doubts": ["This is one patch of 1.2 nm² of one glass, whose sites differ from each other and from other patches'.", "Some of these results are doubtful; see the notes after them."], "binding": {"value": {"quantity": "adsorption energy, which is negative where it binds. With its sign turned it's the barrier to desorption, if none lies in the way of adsorption", "eV": {"r²SCAN+rVV10": -0.85, "HSE06-D3(BJ)": -0.8, "optB88-vdW": -0.86, "rev-vdW-DF2": -0.78, "ωB97M-V": -0.81}, "agreement": "The slab's 5 methods with dispersion agree on the sign, and span 0.08 eV, or 9% of r²SCAN+rVV10's value."}, "held_by": "1 hydrogen bond between its H and the face's O and 1 hydrogen bond between its O and the face's H", "shortest_distances_Å": {"its H to the face's O": 1.71, "its O to the face's H": 1.88}, "its_most_stretched_bond": "O–H, by 3%", "states": {"the surface alone": {"bonded_neighbours_Å": {"O83": "Hf84 2.10, Hf69 2.19, Hf64 2.23", "H96": "O82 0.96"}, "bader_charges_e": {"O83": -1.36, "H96": 0.57}, "gap_eV": {"r²SCAN+rVV10": 4.31, "HSE06-D3(BJ)": 5.42}, "band_edges_from_the_vacuum_eV": {"r²SCAN+rVV10": {"highest_filled": -5.58, "lowest_empty": -1.27}, "HSE06-D3(BJ)": {"highest_filled": -6.27, "lowest_empty": -0.85}}, "dipole_e_Å": 0.55}, "the free molecule": {"bonded_neighbours_Å": {"O205": "H206 0.96, H207 0.96", "H207": "O205 0.96"}, "bader_charges_e": {"O205": -1.13, "H207": 0.57}, "homo_lumo_gap_eV": {"r²SCAN+rVV10": 7.22, "HSE06-D3(BJ)": 7.97}}, "the bound molecule": {"bonded_neighbours_Å": {"O83": "Hf84 2.13, Hf69 2.21, Hf64 2.30", "H96": "O82 0.98", "O205": "H206 0.96, H207 0.99", "H207": "O205 0.99"}, "bader_charges_e": {"O83": -1.38, "H96": 0.62, "O205": -1.22, "H207": 0.63, "sum over the atoms from the gas": -0.02}, "gap_eV": {"r²SCAN+rVV10": 4.32, "HSE06-D3(BJ)": 5.43}, "dipole_e_Å": 0.44}}, "vibrations": {"method": "r²SCAN+rVV10, harmonic, with imaginary wavenumbers written as negative", "moving_atoms": "H3O2", "zero_point_energy_less_the_reactants_eV": 0.09, "wavenumbers_per_cm": [3833, 3433, 3188, 1654, 997, 794, 695, 490, 471, 410, 325, 270, 188, 147, 69]}, "positions_Å": "Hf64 2.57 -0.70 14.74; Hf69 -0.61 -2.21 14.74; O82 3.40 -0.07 16.68; O83 1.27 -2.20 15.90; Hf84 2.23 -4.01 15.35; H96 2.82 -0.19 17.45; O205 1.44 -1.10 18.35; H206 0.62 -0.68 18.59; H207 1.26 -1.56 17.49"}, "reactions": [{"sort": "the group's replacement by the co-reactant", "equation": "C₁₀H₂₃OSi* + H₂O → C₁₀H₂₄OSi + OH*", "reacting_bonds": {"where_the_path's_search_began": "at a Hf atom bonded to seven O, for the first molecule that was tried", "bonds_to_form": ["H206–O101", "O205–Hf55"], "bonds_to_break": ["O205–H206"], "bonds_free_to_break_or_stay": ["O101–Hf55"]}, "outcome": "One saddle was found on the path.", "doubts": ["Some of these results are doubtful; see the notes after them."], "values": [{"quantity": "barrier, from the bound molecule to the highest saddle", "eV": {"HSE06-D3(BJ)": 1.34, "optB88-vdW": 1.3, "rev-vdW-DF2": 1.27, "ωB97M-V": 1.34}}, {"quantity": "energy of the highest saddle, from the reactants apart", "eV": {"HSE06-D3(BJ)": 0.54, "optB88-vdW": 0.44, "rev-vdW-DF2": 0.48, "ωB97M-V": 0.53}}, {"quantity": "reaction energy with all the products on the surface, from the reactants apart", "eV": {"HSE06-D3(BJ)": -0.33, "rev-vdW-DF2": -0.35, "ωB97M-V": -0.24}}, {"quantity": "reaction energy with the by-product in the gas, from the reactants apart", "eV": {"HSE06-D3(BJ)": 1.11, "optB88-vdW": 1.35, "rev-vdW-DF2": 0.91, "ωB97M-V": 1.17}}, {"quantity": "desorption energy of the by-product, which includes the surface's relaxation afterwards, with no barrier searched for", "eV": {"r²SCAN+rVV10": 1.33, "HSE06-D3(BJ)": 1.44, "optB88-vdW": 1.71, "rev-vdW-DF2": 1.26, "ωB97M-V": 1.4}, "agreement": "The slab's 5 methods with dispersion agree on the sign, and span 0.45 eV, or 34% of r²SCAN+rVV10's value."}], "states": [{"state": "the path's start", "is": "a minimum", "energy_eV": 0.08, "lengths_Å": {"H206–O101": 2.07, "O205–Hf55": 2.4, "O101–Hf55": 2.08}}, {"state": "the saddle", "is": "a saddle", "lengths_Å": {"H206–O101": 1.15, "O205–H206": 1.24, "O101–Hf55": 2.52}, "angles_deg": {"O205–H206–O101": 153, "Hf55–O101–H206": 67, "H206–O205–Hf55": 80, "O101–Hf55–O205": 59}, "imaginary_wavenumber_per_cm": 217, "bonded_neighbours_Å": {"Hf55": "O81 2.00, O70 2.07, O94 2.13, O97 2.18, O205 2.20, O72 2.33, O101 2.52, H206 2.32", "O101": "H206 1.15, Si103 1.67, Hf55 2.52", "O205": "H207 0.96, H206 1.24, Hf55 2.20", "H206": "O101 1.15, O205 1.24, Hf55 2.32"}, "bader_charges_e": {"Hf55": 2.75, "O101": -1.53, "O205": -1.26, "H206": 0.63}, "gap_eV": {"r²SCAN+rVV10": 4.38, "HSE06-D3(BJ)": 5.48}, "dipole_e_Å": 0.6}, {"state": "the path's end", "is": "a minimum", "lengths_Å": {"O205–Hf55": 2.06, "O205–H206": 1.57, "O101–Hf55": 3.96}, "bonded_neighbours_Å": {"Hf55": "O205 2.06, O70 2.06, O81 2.10, O97 2.15, O94 2.21, O51 2.24, O72 2.33", "O101": "H206 1.00, Si103 1.65", "O205": "H207 0.96, Hf55 2.06", "H206": "O101 1.00"}, "bader_charges_e": {"Hf55": 2.74, "O101": -1.51, "O205": -1.27, "H206": 0.65}, "gap_eV": {"r²SCAN+rVV10": 4.26, "HSE06-D3(BJ)": 5.38}, "dipole_e_Å": 0.49}, {"state": "the surface after the step", "is": "a minimum", "lengths_Å": {"O205–Hf55": 2.03}, "bonded_neighbours_Å": {"Hf55": "O205 2.03, O70 2.04, O81 2.09, O97 2.15, O94 2.20, O72 2.30, O51 2.42", "O205": "H207 0.96, Hf55 2.03"}, "bader_charges_e": {"Hf55": 2.73, "O205": -1.27}, "gap_eV": {"r²SCAN+rVV10": 4.28, "HSE06-D3(BJ)": 5.39}, "band_edges_from_the_vacuum_eV": {"r²SCAN+rVV10": {"highest_filled": -5.64, "lowest_empty": -1.35}, "HSE06-D3(BJ)": {"highest_filled": -6.33, "lowest_empty": -0.95}}, "dipole_e_Å": 0.49}, {"state": "the leaving gas", "is": "a molecule of SiC₁₀H₂₄O", "lengths_Å": {"H206–O101": 0.96}, "bonded_neighbours_Å": {"O101": "H206 0.96, Si103 1.66", "H206": "O101 0.96"}, "bader_charges_e": {"O101": -1.42, "H206": 0.58}, "homo_lumo_gap_eV": {"r²SCAN+rVV10": 6.23, "HSE06-D3(BJ)": 6.58}}], "vibrations_at_its_top": {"method": "r²SCAN+rVV10, harmonic, with imaginary wavenumbers written as negative", "moving_atoms": "C10H26HfO2Si", "zero_point_energy_less_the_reactants_eV": 0.02, "wavenumbers_per_cm": [3834, 3546, 3125, 3095, 3090, 3089, 3081, 3069, 3044, 3042, 3034, 3022, 3012, 3011, 3007, 3004, 3002, 2998, 2991, 2988, 2987, 2982, 2979, 2975, 2968, 1613, 1502, 1495, 1491, 1487, 1479, 1473, 1470, 1466, 1458, 1451, 1446, 1437, 1431, 1398, 1385, 1383, 1368, 1349, 1337, 1332, 1329, 1320, 1315, 1294, 1282, 1266, 1260, 1246, 1240, 1204, 1195, 1134, 1078, 1075, 1070, 1056, 1043, 1029, 1014, 1000, 980, 927, 905, 900, 856, 839, 826, 800, 769, 757, 749, 730, 725, 706, 686, 663, 648, 627, 607, 558, 551, 485, 451, 383, 340, 314, 296, 289, 259, 233, 232, 218, 205, 192, 190, 186, 178, 171, 170, 166, 154, 144, 141, 127, 118, 103, 100, 67, 65, 53, 47, 43, -212]}, "positions_Å": {"the saddle": "Hf55 4.11 4.89 17.04; O101 5.19 6.34 18.79; Si103 5.10 7.65 19.82; C104 4.12 9.03 19.04; H105 4.38 9.98 19.51; H106 3.04 8.91 19.19; H107 4.29 9.15 17.97; C108 6.83 8.20 20.24; H109 7.39 7.39 20.71; H110 7.37 8.48 19.33; H111 6.83 9.05 20.92; C112 3.79 1.41 28.18; C113 3.13 2.19 27.05; C114 4.11 3.07 26.29; C115 3.46 3.85 25.15; C116 4.46 4.69 24.36; C117 3.82 5.47 23.23; C118 4.81 6.23 22.36; C119 4.11 7.11 21.32; H120 3.09 0.76 28.69; H121 4.23 2.08 28.92; H122 4.60 0.78 27.79; H123 2.66 1.49 26.35; H124 2.32 2.80 27.46; H125 4.58 3.78 26.99; H126 4.92 2.45 25.89; H127 2.97 3.14 24.46; H128 2.67 4.49 25.54; H129 5.24 4.04 23.96; H130 4.96 5.39 25.04; H131 3.24 4.79 22.58; H132 3.08 6.18 23.64; H133 5.48 5.51 21.87; H134 5.46 6.85 22.99; H135 3.24 6.58 20.92; H136 3.71 8.01 21.81; O205 3.67 4.63 19.17; H206 4.55 5.51 19.23; H207 3.97 3.77 19.47", "the surface after the step": "O51 3.93 2.87 15.23; Hf55 4.18 4.69 16.80; O70 5.87 5.32 15.85; O72 5.26 2.83 17.63; O81 3.20 5.19 15.03; O94 3.00 6.52 17.11; O97 2.43 3.53 17.25; O205 4.77 5.60 18.52; H207 5.40 5.29 19.17"}, "notes_on_the_results": {"doubts": ["The path's start lies 0.93 eV above the adsorbed complex. No path up to it was converged, so a higher saddle may lie there."]}}, {"sort": "the group's removal with the co-reactant", "equation": "C₁₀H₂₃Si* + H₂O → C₁₀H₂₄OSi + H*", "reacting_bonds": {"where_the_path's_search_began": "with its proton passed on by an OH bonded to two Hf, for the first molecule that was tried", "bonds_to_form": ["Si103–O205", "H206–O94", "H95–O101"], "bonds_to_break": ["O205–H206", "Si103–O101", "O94–H95"]}, "outcome": "One saddle was found on the path. The product has a lower form, which a learned potential found and DFT relaxed, and the way to it wasn't calculated.", "doubts": ["Some of these results are doubtful; see the notes after them."], "values": [{"quantity": "barrier, from the bound molecule to the highest saddle", "eV": {"HSE06-D3(BJ)": 2.29, "rev-vdW-DF2": 2.15, "ωB97M-V": 2.3}}, {"quantity": "energy of the highest saddle, from the reactants apart", "eV": {"HSE06-D3(BJ)": 1.49, "optB88-vdW": 1.24, "rev-vdW-DF2": 1.37, "ωB97M-V": 1.49}}, {"quantity": "reaction energy with all the products on the surface, from the reactants apart", "eV": {"HSE06-D3(BJ)": -0.18, "optB88-vdW": -0.32, "rev-vdW-DF2": -0.19, "ωB97M-V": -0.03}}, {"quantity": "reaction energy with the by-product in the gas, from the reactants apart", "eV": {"HSE06-D3(BJ)": 1.21, "optB88-vdW": 1.45, "rev-vdW-DF2": 1.02, "ωB97M-V": 1.44}}, {"quantity": "the same, with the product in its settled form", "eV": {"HSE06-D3(BJ)": 1.11, "optB88-vdW": 1.32, "rev-vdW-DF2": 0.93, "ωB97M-V": 1.17}}, {"quantity": "desorption energy of the by-product, which includes the surface's relaxation afterwards, with no barrier searched for", "eV": {"r²SCAN+rVV10": 1.3, "HSE06-D3(BJ)": 1.39, "optB88-vdW": 1.77, "rev-vdW-DF2": 1.21, "ωB97M-V": 1.46}, "agreement": "The slab's 5 methods with dispersion agree on the sign, and span 0.56 eV, or 43% of r²SCAN+rVV10's value."}], "states": [{"state": "the saddle", "is": "a saddle", "lengths_Å": {"Si103–O205": 1.79, "H206–O94": 1.06, "H95–O101": 2.09, "O205–H206": 1.45, "Si103–O101": 1.92}, "angles_deg": {"H206–O205–Si103": 103, "O101–Si103–O205": 78, "O205–H206–O94": 162, "H95–O94–H206": 97, "Si103–O101–H95": 86, "O94–H95–O101": 120}, "imaginary_wavenumber_per_cm": 137, "bonded_neighbours_Å": {"O94": "H95 0.97, H206 1.06, Hf84 2.17", "H95": "O94 0.97", "O101": "Hf55 1.91, Si103 1.92", "Si103": "O205 1.79, O101 1.92, C104 1.90, C108 1.90, C119 1.95", "O205": "H207 0.96, Si103 1.79", "H206": "O94 1.06"}, "bader_charges_e": {"O94": -1.28, "H95": 0.6, "O101": -1.38, "Si103": 3.05, "O205": -1.37, "H206": 0.65}, "gap_eV": {"HSE06-D3(BJ)": 4.36}, "dipole_e_Å": 0.06, "other_bonds_since_the_reactants": "Hf55–O94 parted"}, {"state": "the path's end", "is": "a minimum", "lengths_Å": {"Si103–O205": 1.66, "H95–O101": 0.98, "O205–H206": 2.99, "Si103–O101": 3.49, "O94–H95": 2.82}, "bonded_neighbours_Å": {"O94": "H206 0.97, Hf84 2.03", "H95": "O101 0.98", "O101": "H95 0.98, Hf55 1.91", "Si103": "O205 1.66, C104 1.86, C119 1.87, C108 1.87", "O205": "H207 0.99, Si103 1.66", "H206": "O94 0.97"}, "bader_charges_e": {"O94": -1.26, "H95": 0.65, "O101": -1.3, "Si103": 3.04, "O205": -1.48, "H206": 0.58}, "gap_eV": {"r²SCAN+rVV10": 4.35, "HSE06-D3(BJ)": 5.47}, "dipole_e_Å": 0.22, "other_bonds_since_the_reactants": "Hf55–O94 parted"}, {"state": "the surface after the step", "is": "a minimum", "lengths_Å": {"H206–O94": 0.96, "H95–O101": 0.99, "O94–H95": 1.7}, "bonded_neighbours_Å": {"O94": "H206 0.96, Hf84 2.02", "H95": "O101 0.99", "O101": "H95 0.99, Hf55 1.94", "H206": "O94 0.96"}, "bader_charges_e": {"O94": -1.26, "H95": 0.64, "O101": -1.28, "H206": 0.58}, "gap_eV": {"r²SCAN+rVV10": 4.36, "HSE06-D3(BJ)": 5.48}, "band_edges_from_the_vacuum_eV": {"r²SCAN+rVV10": {"highest_filled": -6.02, "lowest_empty": -1.66}, "HSE06-D3(BJ)": {"highest_filled": -6.73, "lowest_empty": -1.25}}, "dipole_e_Å": 0.27, "other_bonds_since_the_reactants": "Hf55–O94 parted"}, {"state": "the settled product", "bonded_neighbours_Å": {"O94": "H206 0.96, Hf84 2.07, Hf55 2.21", "H95": "O101 0.96", "O101": "H95 0.96, Hf55 2.02", "H206": "O94 0.96"}, "bader_charges_e": {"O94": -1.29, "H95": 0.56, "O101": -1.27, "H206": 0.61}, "gap_eV": {"r²SCAN+rVV10": 4.26, "HSE06-D3(BJ)": 5.37}, "dipole_e_Å": 0.47}], "notes_on_the_results": {"doubts": ["The path's start lies 1.63 eV above the adsorbed complex. No path up to it was converged, so a higher saddle may lie there.", "In the saddle the molecule comes within 2.9 Å of its periodic image, so the values are those of a crowded layer."]}}], "rates": {"about": "Rates are by transition-state theory, from each named method's energies on r²SCAN+rVV10's structures, with a value for each temperature. The spread is the range of the methods' logarithms. rev-vdW-DF2 and optB88-vdW are close kin, so their agreement shows little. Gases are ideal, with their translation, rigid rotation, symmetry number and spin. Calculated vibrations are r²SCAN+rVV10's harmonic ones, of the whole molecule and of the surface's light atoms that it engages. A small imaginary one counts as real, and any under 50 cm⁻¹ is raised to that. Estimated vibrations come from a rule of ours, which turns a gas's rigid motions into soft vibrations and is fitted to calculated ones, so their prefactors are only typical ones. On 919 calculated states, most of them outside that fit, it misses the free energy's thermal part by 12% on average (about 13-fold in a rate at 280 °C), and by far more with bulky ligands, so it's shifted to match a like calculated state where there is one. Every site is taken to cover 0.2 nm², to match the calculated one, to ignore its neighbours and to trap each molecule that strikes it while it's empty. Desorption follows from that by detailed balance. “At once” marks a constant over kT/h, about 10¹³ s⁻¹, where this theory fails and no spread is given. A reaction's rate is how fast an unreacted site is converted for good, if that were its only reaction. A layer's group that leaves as a molecule counts as lost only once it's in the gas. The rate includes the wait for a molecule, so it can't exceed the collisions, and methods that all reach that limit may still differ on the barrier. Tunnelling, other conformers and a weakly bound molecule's free gliding are left out, so the spread isn't the whole error. These are single steps on an ideal face, and not rates of growth.", "celsius": [150, 250, 350, 450], "gas_pressure_Pa": 10, "log10_collisions_with_a_site_per_second": [4.8, 4.7, 4.7, 4.7], "the_whole_molecule": {"vibrations": "calculated", "entropy_of_adsorption_J_per_mol_K_at_250_C_and_1_bar": -140, "desorption": {"log10_prefactor_per_second_at_250_C": 15.8, "arrhenius_activation_energy_eV_at_250_C": {"r²SCAN+rVV10": 0.75, "rev-vdW-DF2": 0.69, "optB88-vdW": 0.76, "HSE06-D3(BJ)": 0.7, "ωB97M-V": 0.71}, "log10_rate_constant_per_second": {"r²SCAN+rVV10": [6.9, 8.6, 9.7, 10.6], "rev-vdW-DF2": [7.6, 9.2, 10.3, 11.0], "optB88-vdW": [6.7, 8.5, 9.6, 10.5], "HSE06-D3(BJ)": [7.4, 9.0, 10.1, 10.9], "ωB97M-V": [7.3, 9.0, 10.1, 10.8], "spread": [0.9, 0.7, 0.7, 0.5]}}, "log10_share_of_sites_taken_if_it_did_not_react": {"r²SCAN+rVV10": [-2.1, -3.9, -5.0, -5.9], "rev-vdW-DF2": [-2.9, -4.5, -5.6, -6.3], "optB88-vdW": [-1.9, -3.7, -4.9, -5.8], "HSE06-D3(BJ)": [-2.6, -4.3, -5.4, -6.2], "ωB97M-V": [-2.5, -4.2, -5.4, -6.2], "spread": [1.0, 0.8, 0.7, 0.5]}}, "reactions": [{"equation": "C₁₀H₂₃OSi* + H₂O → C₁₀H₂₄OSi + OH*", "vibrations": "calculated", "over_its_transition_state_from_the_bound_molecule": {"log10_prefactor_per_second_at_250_C": 11.7, "arrhenius_activation_energy_eV_at_250_C": {"rev-vdW-DF2": 1.18, "optB88-vdW": 1.21, "HSE06-D3(BJ)": 1.25, "ωB97M-V": 1.25}, "log10_rate_constant_per_second": {"rev-vdW-DF2": [-2.3, 0.4, 3.5], "optB88-vdW": [-2.7, 0.0, 1.9, 3.3], "HSE06-D3(BJ)": [-3.2, -0.3, 1.6, 3.0], "ωB97M-V": [-0.3, 1.6, 3.0]}}, "log10_reverse_rate_constant_per_second": {"rev-vdW-DF2": [2.9, 4.6, 6.7], "optB88-vdW": [3.2, 4.9, 6.0], "HSE06-D3(BJ)": [4.3, 6.4], "ωB97M-V": [3.7, 5.3, 6.4, 7.1]}, "desorption_of_its_by_product": {"log10_prefactor_per_second_at_250_C": 20.6, "arrhenius_activation_energy_eV_at_250_C": {"r²SCAN+rVV10": 1.25, "rev-vdW-DF2": 1.17, "optB88-vdW": 1.63, "ωB97M-V": 1.32}, "log10_rate_constant_per_second": {"r²SCAN+rVV10": [8.6, 10.5, 11.9], "rev-vdW-DF2": [6.6, 11.1, 12.4], "optB88-vdW": [1.2, 4.9, 7.4, 9.2], "HSE06-D3(BJ)": [4.4, 7.5, 9.6, 11.1], "ωB97M-V": [4.9, 7.9, 9.9]}}, "log10_chance_that_a_colliding_molecule_reacts_before_it_leaves": {"rev-vdW-DF2": [-9.9, -8.8, -8.1, -7.5], "optB88-vdW": [-7.7], "HSE06-D3(BJ)": [-10.6, -9.4, -8.5, -7.9], "ωB97M-V": [-10.5, -8.4]}, "log10_rate_per_site_per_second_if_it_were_the_only_reaction": {"rev-vdW-DF2": [-5.1, -4.1, -2.8], "optB88-vdW": [-6.6, -4.0, -3.0], "HSE06-D3(BJ)": [-4.6, -3.2], "ωB97M-V": [-5.7, -4.5, -3.7]}}, {"equation": "C₁₀H₂₃Si* + H₂O → C₁₀H₂₄OSi + H*", "vibrations": "calculated and estimated", "over_its_transition_state_from_the_bound_molecule": {"log10_prefactor_per_second_at_250_C": 11.7, "log10_rate_constant_per_second": {"rev-vdW-DF2": [-13.4, -8.6, -5.4, -3.0], "optB88-vdW": [-12.9, -8.2, -5.0, -2.7], "HSE06-D3(BJ)": [-15.1, -10.0, -4.0], "ωB97M-V": [-15.3, -10.1, -6.6, -4.1]}}, "log10_rate_per_site_per_second_if_it_were_the_only_reaction": {"rev-vdW-DF2": [-16.3, -13.1, -10.9], "optB88-vdW": [-14.8, -11.9, -9.9, -8.5], "HSE06-D3(BJ)": [-17.8, -14.3, -11.9, -10.2], "ωB97M-V": [-17.8, -14.3, -12.0, -10.2]}}]}, "notes_on_the_results": {"doubts": ["The layer is crowded, in that its weakest molecule gains 0.8 eV less than a lone one in r²SCAN+rVV10. Any one molecule's loss can relieve that, so a fast loss may only thin the layer."]}, "run_times": ["r²SCAN+rVV10 relaxation, with the learned potential PET-MAD choosing the steps, 11 runs (171 to 207 atoms): 100 to 280 s each on 16 vCPUs (AMD EPYC, Intel Xeon).", "r²SCAN+rVV10 single point, with a search for lower electronic states, 17 runs (171 to 207 atoms): 133 to 383 s each on 16 vCPUs (AMD EPYC, Intel Xeon).", "r²SCAN+rVV10 relaxation of a molecule in the DFT code, with the learned potential PET-MAD choosing the steps (3 atoms): 14 s on 8 vCPUs (AMD EPYC).", "r²SCAN+rVV10 single point of a molecule in the DFT code, with a search for lower electronic states (3 atoms): 15 s on 8 vCPUs (AMD EPYC).", "search for the step's paths with the learned potential PET-MAD and D3(BJ), 2 runs (207 atoms): 7,738 to 8,675 s each on 32 vCPUs (AMD EPYC 9755).", "r²SCAN+rVV10 search for saddles and their ends in the DFT code, with the learned potential PET-MAD choosing the steps, 2 runs (207 atoms): 825 to 1,662 s each on 16 vCPUs (AMD EPYC).", "r²SCAN+rVV10 relaxation of a molecule in the DFT code, with the learned potential PET-MAD choosing the steps, 2 runs (36 atoms): 75 to 171 s each on 16 vCPUs (Intel Xeon).", "r²SCAN+rVV10 single point of a molecule in the DFT code, with a search for lower electronic states, 2 runs (36 atoms): 45 to 99 s each on 16 vCPUs (AMD EPYC, Intel Xeon).", "anneals by molecular dynamics, and relaxations with a learned potential, and not DFT, 2 runs (171 atoms): 16 to 19 s each on one shared H100.", "rev-vdW-DF2 single point of a molecule in the DFT code, with a search for lower electronic states (3 atoms): 9 s on 8 vCPUs (AMD EPYC).", "optB88-vdW single point of a molecule in the DFT code, with a search for lower electronic states (3 atoms): 16 s on 8 vCPUs (AMD EPYC).", "HSE06-D3(BJ) single point of a molecule in the DFT code, with a search for lower electronic states (3 atoms): 10 s on 8 vCPUs (AMD EPYC).", "ωB97M-V single point of a molecule in the DFT code, with a search for lower electronic states (3 atoms): 44 s on 8 vCPUs (AMD EPYC).", "rev-vdW-DF2 single point of a molecule in the DFT code, with a search for lower electronic states, 2 runs (36 atoms): 32 to 66 s each on 16 vCPUs (AMD EPYC, Intel Xeon).", "optB88-vdW single point of a molecule in the DFT code, with a search for lower electronic states, 2 runs (36 atoms): 39 to 72 s each on 16 vCPUs (Intel Xeon).", "HSE06-D3(BJ) single point of a molecule in the DFT code, with a search for lower electronic states, 2 runs (36 atoms): 116 to 162 s each on 16 vCPUs (Intel Xeon).", "ωB97M-V single point of a molecule in the DFT code, with a search for lower electronic states, 2 runs (36 atoms): 197 to 221 s each on 16 vCPUs (Intel Xeon).", "rev-vdW-DF2 single point, with a search for lower electronic states, 2 runs (171 to 204 atoms): 73 to 246 s each on 16 vCPUs (AMD EPYC, Intel Xeon).", "optB88-vdW single point, with a search for lower electronic states, 2 runs (171 to 204 atoms): 84 to 95 s each on 16 vCPUs (AMD EPYC).", "HSE06-D3(BJ) single point, with a search for lower electronic states, 2 runs (171 to 204 atoms): 908 to 1,449 s each on 16 vCPUs (Intel Xeon).", "ωB97M-V single point, with a search for lower electronic states, 2 runs (171 to 204 atoms): 2,191 to 4,021 s each on 16 vCPUs (AMD EPYC, Intel Xeon).", "rev-vdW-DF2 single points on 4 structures in the DFT code, with a search for lower electronic states, 2 runs (207 atoms): 431 to 573 s each on 16 vCPUs (Intel Xeon).", "optB88-vdW single points on 4 structures in the DFT code, with a search for lower electronic states, 2 runs (207 atoms): 351 to 418 s each on 16 vCPUs (AMD EPYC).", "HSE06-D3(BJ) single points on 4 structures in the DFT code, with a search for lower electronic states, 2 runs (207 atoms): 3,788 to 4,133 s each on 16 vCPUs (Intel Xeon).", "ωB97M-V single points on 4 structures in the DFT code, with a search for lower electronic states (207 atoms): 10,602 s on 16 vCPUs (AMD EPYC).", "a run of the DFT code that needed more memory (171 atoms): 1,528 s on 16 vCPUs (Intel Xeon).", "ωB97M-V single points on 4 structures in the DFT code, with a search for lower electronic states (207 atoms): 5,634 s on 32 vCPUs (AMD EPYC).", "r²SCAN+rVV10 force constants by finite differences in the DFT code, 19 runs (36 to 207 atoms): 362 to 4,618 s each on 16 vCPUs (AMD EPYC, Intel Xeon).", "r²SCAN+rVV10 force constants by finite differences in the DFT code (3 atoms): 57 s on 8 vCPUs (AMD EPYC)."]}